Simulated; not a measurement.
{"series": "Core levels after adsorption of compounds of Zr on bare Al(111)", "what_changes": "the ligands", "about": "These values are gathered from the members' own records, and the series may have further members that aren't given here. A pair of members is compared in the methods that have both. The methods disagree on it if two put it in opposite orders, each by more than any stated margin, and it's otherwise too close to tell if one is within that margin. Signs are counted likewise. A percentage is null where the mean size is within the margin. Agreement between methods doesn't show that they're right.", "quantities": [{"quantity": "Zr 3d5/2 binding energy from the Fermi level, in eV", "methods_and_checks": ["Plane-wave PAW DFT in VASP 6.6.1, as the difference of total energies with and without a core hole, corrected on a surface for the hole's periodic images. Each functional takes the same structure, which r²SCAN+rVV10 in our DFT code relaxed, mostly from a learned potential's proposal. Each element's binding energies are tied to one measured line, so the functionals' agreement on their size shows little, and it's their changes between members that test them. The runs have a frozen core, and on our test molecules r²SCAN's 2p shifts of Al, Si, P and S were on average 6 to 7% larger than all-electron PySCF's, by up to 0.6 eV, and some metals' were off by as large a share or more. A small shift whose initial- and final-state parts nearly cancel can be off by a larger one. A member with unlike atoms of an element gives the sort that its note names. Unless the quantity names an element, that atom can be of another element from one member to the next, as the one that binds comes first. Outside metals each face has its own zero, its vacuum level, so a change of binding energy between faces includes that of their potentials, and spectra wouldn't show it as it stands. Members can differ in their site and coverage, and their own records have the known errors."], "members": [{"member": "ZrCl4", "note": "3d5/2 of Zr in ZrCl4, bonded to 4 Cl, and to 4 Al of the surface; its sort is unchecked against measurements", "r²SCAN": 180.35, "RPBE": 180.23, "PBEsol": 180.18}, {"member": "Zr(NMe2)4", "note": "3d5/2 of Zr in Zr(NMe2)4, bonded to 4 N, and to 2 Al of the surface; its sort is unchecked against measurements", "r²SCAN": 180.44, "RPBE": 180.3, "PBEsol": 180.19}, {"member": "ZrCp(NMe2)3", "note": "3d5/2 of Zr in ZrCp(NMe2)3, bonded to 3 N and 5 C, and to Al of the surface; its own record has a doubt; its sort is unchecked against measurements", "r²SCAN": 180.74, "RPBE": 180.59, "PBEsol": 180.52}], "agreement": {"margin": 0.1, "all methods": {"on_each_member's_sign": {"agree": 3, "disagree": 0}, "on_each_pair's_order": {"agree": 2, "disagree": 0, "too_close_to_tell": 1}}, "RPBE against r²SCAN": {"on_each_member's_sign": {"agree": 3, "disagree": 0}, "on_each_pair's_order": {"agree": 2, "disagree": 0, "too_close_to_tell": 1}, "mean_difference": -0.137, "mean_absolute_difference_as_percent_of_the_mean_size": 0.1, "mean_absolute_difference_in_changes_between_members_as_percent_of_their_mean_size": 7.7}, "PBEsol against r²SCAN": {"on_each_member's_sign": {"agree": 3, "disagree": 0}, "on_each_pair's_order": {"agree": 2, "disagree": 0, "too_close_to_tell": 1}, "mean_difference": -0.213, "mean_absolute_difference_as_percent_of_the_mean_size": 0.1, "mean_absolute_difference_in_changes_between_members_as_percent_of_their_mean_size": 20.5}}}, {"quantity": "shift of the named atom's line from the free molecule's, in eV", "methods_and_checks": ["Plane-wave PAW DFT in VASP 6.6.1, as the difference of total energies with and without a core hole, corrected on a surface for the hole's periodic images. Each functional takes the same structure, which r²SCAN+rVV10 in our DFT code relaxed, mostly from a learned potential's proposal. Each element's binding energies are tied to one measured line, so the functionals' agreement on their size shows little, and it's their changes between members that test them. The runs have a frozen core, and on our test molecules r²SCAN's 2p shifts of Al, Si, P and S were on average 6 to 7% larger than all-electron PySCF's, by up to 0.6 eV, and some metals' were off by as large a share or more. A small shift whose initial- and final-state parts nearly cancel can be off by a larger one. A member with unlike atoms of an element gives the sort that its note names. Unless the quantity names an element, that atom can be of another element from one member to the next, as the one that binds comes first. Outside metals each face has its own zero, its vacuum level, so a change of binding energy between faces includes that of their potentials, and spectra wouldn't show it as it stands. Members can differ in their site and coverage, and their own records have the known errors."], "members": [{"member": "ZrCl4", "note": "3d5/2 of Zr in ZrCl4, bonded to 4 Cl, and to 4 Al of the surface; counted from free ZrCl4's Zr bonded to 4 Cl; its sort is unchecked against measurements", "r²SCAN": -4.93, "RPBE": -4.79, "PBEsol": -4.67}, {"member": "Zr(NMe2)4", "note": "3d5/2 of Zr in Zr(NMe2)4, bonded to 4 N, and to 2 Al of the surface; counted from free Zr(NMe2)4's Zr bonded to 4 N; its sort is unchecked against measurements", "r²SCAN": -0.71, "RPBE": -0.76, "PBEsol": -0.64}, {"member": "ZrCp(NMe2)3", "note": "3d5/2 of Zr in ZrCp(NMe2)3, bonded to 3 N and 5 C, and to Al of the surface; counted from free ZrCp(NMe2)3's Zr bonded to 3 N and 5 C; its own record has a doubt; its sort is unchecked against measurements", "r²SCAN": -0.65, "RPBE": -0.7, "PBEsol": -0.57}], "agreement": {"margin": 0.1, "all methods": {"on_each_member's_sign": {"agree": 3, "disagree": 0}, "on_each_pair's_order": {"agree": 2, "disagree": 0, "too_close_to_tell": 1}}, "RPBE against r²SCAN": {"on_each_member's_sign": {"agree": 3, "disagree": 0}, "on_each_pair's_order": {"agree": 2, "disagree": 0, "too_close_to_tell": 1}, "mean_difference": 0.0133, "mean_absolute_difference_as_percent_of_the_mean_size": 3.8, "mean_absolute_difference_in_changes_between_members_as_percent_of_their_mean_size": 4.4}, "PBEsol against r²SCAN": {"on_each_member's_sign": {"agree": 3, "disagree": 0}, "on_each_pair's_order": {"agree": 2, "disagree": 0, "too_close_to_tell": 1}, "mean_difference": 0.137, "mean_absolute_difference_as_percent_of_the_mean_size": 6.5, "mean_absolute_difference_in_changes_between_members_as_percent_of_their_mean_size": 4.4}}}, {"quantity": "shift from the substrate's own line, of a surface atom that the species has changed, in eV", "methods_and_checks": ["Plane-wave PAW DFT in VASP 6.6.1, as the difference of total energies with and without a core hole, corrected on a surface for the hole's periodic images. Each functional takes the same structure, which r²SCAN+rVV10 in our DFT code relaxed, mostly from a learned potential's proposal. Each element's binding energies are tied to one measured line, so the functionals' agreement on their size shows little, and it's their changes between members that test them. The runs have a frozen core, and on our test molecules r²SCAN's 2p shifts of Al, Si, P and S were on average 6 to 7% larger than all-electron PySCF's, by up to 0.6 eV, and some metals' were off by as large a share or more. A small shift whose initial- and final-state parts nearly cancel can be off by a larger one. A member with unlike atoms of an element gives the sort that its note names. Unless the quantity names an element, that atom can be of another element from one member to the next, as the one that binds comes first. Outside metals each face has its own zero, its vacuum level, so a change of binding energy between faces includes that of their potentials, and spectra wouldn't show it as it stands. Members can differ in their site and coverage, and their own records have the known errors."], "members": [{"member": "ZrCl4", "note": "2p3/2 of surface Al bonded to 6 Al, and to Cl and Zr of the species; its sort is unchecked against measurements", "r²SCAN": 0.48, "RPBE": 0.49, "PBEsol": 0.48}, {"member": "Zr(NMe2)4", "note": "2p3/2 of surface Al bonded to 6 Al, and to N of the species; its sort is unchecked against measurements", "r²SCAN": 0.28, "RPBE": 0.31, "PBEsol": 0.3}, {"member": "ZrCp(NMe2)3", "note": "2p3/2 of surface Al bonded to 6 Al, and to N of the species; its own record has a doubt; its sort is unchecked against measurements", "r²SCAN": 0.27, "RPBE": 0.3, "PBEsol": 0.29}], "agreement": {"margin": 0.1, "all methods": {"on_each_member's_sign": {"agree": 3, "disagree": 0}, "on_each_pair's_order": {"agree": 2, "disagree": 0, "too_close_to_tell": 1}}, "RPBE against r²SCAN": {"on_each_member's_sign": {"agree": 3, "disagree": 0}, "on_each_pair's_order": {"agree": 2, "disagree": 0, "too_close_to_tell": 1}, "mean_difference": 0.0233, "mean_absolute_difference_as_percent_of_the_mean_size": 6.8, "mean_absolute_difference_in_changes_between_members_as_percent_of_their_mean_size": 9.5}, "PBEsol against r²SCAN": {"on_each_member's_sign": {"agree": 3, "disagree": 0}, "on_each_pair's_order": {"agree": 2, "disagree": 0, "too_close_to_tell": 1}, "mean_difference": 0.0133, "mean_absolute_difference_as_percent_of_the_mean_size": 3.9, "mean_absolute_difference_in_changes_between_members_as_percent_of_their_mean_size": 9.5}}}, {"quantity": "N 1s binding energy from the Fermi level, in eV", "methods_and_checks": ["Plane-wave PAW DFT in VASP 6.6.1, as the difference of total energies with and without a core hole, corrected on a surface for the hole's periodic images. Each functional takes the same structure, which r²SCAN+rVV10 in our DFT code relaxed, mostly from a learned potential's proposal. Each element's binding energies are tied to one measured line, so the functionals' agreement on their size shows little, and it's their changes between members that test them. The runs have a frozen core, and on our test molecules r²SCAN's 2p shifts of Al, Si, P and S were on average 6 to 7% larger than all-electron PySCF's, by up to 0.6 eV, and some metals' were off by as large a share or more. A small shift whose initial- and final-state parts nearly cancel can be off by a larger one. A member with unlike atoms of an element gives the sort that its note names. Unless the quantity names an element, that atom can be of another element from one member to the next, as the one that binds comes first. Outside metals each face has its own zero, its vacuum level, so a change of binding energy between faces includes that of their potentials, and spectra wouldn't show it as it stands. Members can differ in their site and coverage, and their own records have the known errors."], "members": [{"member": "Zr(NMe2)4", "note": "1s of N in Zr(NMe2)4, bonded to 2 C and Zr, and to Al of the surface; its sort is unchecked against measurements", "r²SCAN": 398.64, "RPBE": 398.62, "PBEsol": 398.77}, {"member": "ZrCp(NMe2)3", "note": "1s of N in ZrCp(NMe2)3, bonded to 2 C and Zr, and to Al of the surface; its own record has a doubt; its sort is unchecked against measurements", "r²SCAN": 398.6, "RPBE": 398.58, "PBEsol": 398.75}], "agreement": {"margin": 0.1, "all methods": {"on_each_member's_sign": {"agree": 2, "disagree": 0}, "on_each_pair's_order": {"agree": 0, "disagree": 0, "too_close_to_tell": 1}}, "RPBE against r²SCAN": {"on_each_member's_sign": {"agree": 2, "disagree": 0}, "on_each_pair's_order": {"agree": 0, "disagree": 0, "too_close_to_tell": 1}, "mean_difference": -0.02, "mean_absolute_difference_as_percent_of_the_mean_size": 0.0, "mean_absolute_difference_in_changes_between_members_as_percent_of_their_mean_size": null}, "PBEsol against r²SCAN": {"on_each_member's_sign": {"agree": 2, "disagree": 0}, "on_each_pair's_order": {"agree": 0, "disagree": 0, "too_close_to_tell": 1}, "mean_difference": 0.14, "mean_absolute_difference_as_percent_of_the_mean_size": 0.0, "mean_absolute_difference_in_changes_between_members_as_percent_of_their_mean_size": null}}}, {"quantity": "C 1s binding energy from the Fermi level, in eV", "methods_and_checks": ["Plane-wave PAW DFT in VASP 6.6.1, as the difference of total energies with and without a core hole, corrected on a surface for the hole's periodic images. Each functional takes the same structure, which r²SCAN+rVV10 in our DFT code relaxed, mostly from a learned potential's proposal. Each element's binding energies are tied to one measured line, so the functionals' agreement on their size shows little, and it's their changes between members that test them. The runs have a frozen core, and on our test molecules r²SCAN's 2p shifts of Al, Si, P and S were on average 6 to 7% larger than all-electron PySCF's, by up to 0.6 eV, and some metals' were off by as large a share or more. A small shift whose initial- and final-state parts nearly cancel can be off by a larger one. A member with unlike atoms of an element gives the sort that its note names. Unless the quantity names an element, that atom can be of another element from one member to the next, as the one that binds comes first. Outside metals each face has its own zero, its vacuum level, so a change of binding energy between faces includes that of their potentials, and spectra wouldn't show it as it stands. Members can differ in their site and coverage, and their own records have the known errors."], "members": [{"member": "Zr(NMe2)4", "note": "1s of C in Zr(NMe2)4, bonded to 3 H and N; its sort is unchecked against measurements", "r²SCAN": 285.83, "RPBE": 285.77, "PBEsol": 285.75}, {"member": "ZrCp(NMe2)3", "note": "1s of C in ZrCp(NMe2)3, bonded to 3 H and N; its own record has a doubt; its sort is unchecked against measurements. With a hole in every cell the work function is under 2 eV, so the species probably draws too many electrons.", "r²SCAN": 285.75, "RPBE": 285.71, "PBEsol": 285.72}], "agreement": {"margin": 0.1, "all methods": {"on_each_member's_sign": {"agree": 2, "disagree": 0}, "on_each_pair's_order": {"agree": 0, "disagree": 0, "too_close_to_tell": 1}}, "RPBE against r²SCAN": {"on_each_member's_sign": {"agree": 2, "disagree": 0}, "on_each_pair's_order": {"agree": 0, "disagree": 0, "too_close_to_tell": 1}, "mean_difference": -0.05, "mean_absolute_difference_as_percent_of_the_mean_size": 0.0, "mean_absolute_difference_in_changes_between_members_as_percent_of_their_mean_size": null}, "PBEsol against r²SCAN": {"on_each_member's_sign": {"agree": 2, "disagree": 0}, "on_each_pair's_order": {"agree": 0, "disagree": 0, "too_close_to_tell": 1}, "mean_difference": -0.055, "mean_absolute_difference_as_percent_of_the_mean_size": 0.0, "mean_absolute_difference_in_changes_between_members_as_percent_of_their_mean_size": null}}}]}